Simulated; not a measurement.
{"formula": "MgAl2C2", "space_group": "P-3m1", "property": "self-trapping of a carrier as a small polaron", "of": {"carrier": "electron"}, "method": {"name": "r²SCAN supercell at one k-point, searched from several distortions in PBEsol, with the carrier's self-interaction avoided by taking its energy from an orbital of the distorted, neutral cell and its forces from a run with a twentieth of it", "program": "VASP 6.6.1, with our DFT code for the permittivities", "known_error": "In 34 cases in oxides and halides, of which only three were free holes, it agreed with measurement on whether a carrier traps itself."}, "notes": ["A starting distortion around a single atom was calculated for Al and Mg, and for no other element.", "The remaining notes are on the crystal's structure and ground state.", "The gap in r²SCAN is typically 20 to 30% too narrow, by our tests."], "values": {"trapping_energy_eV": 0.0}, "structure": {"cell": {"a": 3.373, "c": 5.785}, "sites": [["Mg", "1a", 0, 0, 0], ["Al", "2d", "1/3", "2/3", 0.3506], ["C", "2d", "1/3", "2/3", 0.7296]], "relaxed_in": "r²SCAN", "starting_structure": "a measured one from the Crystallography Open Database"}, "ground_state": {"method": "r²SCAN", "program": "our DFT code", "energy_above_hull_meV_per_atom": 0, "magnetic_order": "none"}, "notes_on_the_results": {"notes": ["The supercell has 90 atoms, and its images lie 10.1 Å apart. In that cell, at one mean-value k-point, away from Γ, VASP relaxed three starting distortions with PBEsol, in which none bound the electron, and then the likeliest of them with r²SCAN. In r²SCAN, at that k-point, the undistorted cell's lowest empty orbital is 51% on Al, 33% on C and 16% on Mg, counting only what lies within spheres about the atoms, which would miss much of it if it is s-like.", "No self-trapped electron was found. From the likeliest starting structure it spread too far to count as localised in both functionals, even when the forces that it exerts on the atoms were artificially increased. So the trapping energy is given as 0. A large polaron, wider than the cell, isn't ruled out."]}, "run_times": {"this_property": ["Our DFT code, r²SCAN single point (5 atoms, 196 k-points): 5 s on 4 vCPUs (AMD EPYC).", "Our DFT code, r²SCAN DFPT Γ-point phonons, permittivity and Born charges with their ground state (5 atoms, 196 k-points, further k-points of its own for the field's response): 10 s on 4 vCPUs (AMD EPYC 9R45)."]}}